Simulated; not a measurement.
{"material": "amorphous SiO₂/largely crystalline HfO₂ with an oxide layer of 75% Sc and 25% V", "family": "dipole layers between amorphous silica and largely crystalline hafnia", "design": {"dopant": "V", "codopant": "Sc", "share": 75}, "added_cations_1e14_per_cm2": {"Sc": 5.44, "V": 1.81}, "method": "Learned potentials made this structure. NEP89 quenched the two films, and PET-MAD relaxed them, and then, with every mass set to 25 u, melted the middle of the stack at 5000 K, held it at 3200 K for 4.5 ps, cooled it to 1400 K in 9 ps and then to 100 K, and relaxed it. r²SCAN at 500 eV (PAW, Γ point, dipole correction) then relaxed it for up to 12 steps, towards 0.12 eV/Å. Atoms tagged 0 stayed where the potentials put them, and those tagged 2 moved as one body. The undoped stacks' and crystalline oxides' values were calculated beforehand in the DFT code, with the same PAW files. A threshold shift is the vacuum step of a blank, which is the same stack with a layer of HfO₂, less this stack's.", "check_against_measurements": "This method missed its check: for six elements, differences between mean shifts were 0.32 V off, where 0.25 was allowed and predicting no change gives 0.44. That supports a large change's direction, and not its size. The other quantities are unchecked. Measured with Sc alone, in other stacks: −0.05 V for a whole film of its oxide, with fixed charge taken out (Adachi et al., ECS Transactions 11(4), 157, 2007). No measured shift was compared for V.", "limits": "There is no silicon channel, gate metal or fixed charge, and the layer was put at the interface by hand. The potentials have no explicit long-range electrostatics. PET-MAD's energies favour large dipoles more than r²SCAN's do, so it probably exaggerates differences between layers. The slab's free faces can set its gap. The melt's height is fixed by an assumed volume for each oxide, which the added thickness mostly repeats.", "note": "This is one small glass. Its step scatters from glass to glass by 0.6 to 1.2 V, depending on the layer, so only the mean of many is a prediction. A state's shares are as the DFT code divides it among the atoms, and another division would give other shares.", "zero_of_the_shifts": "The blank only adds HfO₂ to HfO₂, which should shift nothing, yet its vacuum step lies 0.26 ± 0.05 V from that of the stack with no layer, for an unknown cause. So the zero of these shifts is unsure by about that much, and those from the blank were mostly more negative than the measured ones. This layer's mean shift is negative from the blank and positive from the stack with no layer, so the calculation doesn't show which way it moves a threshold.", "threshold_shift_of_all_cells_V": {"mean": -0.195, "standard_error": 0.083, "cells": 126, "mean_from_the_stack_with_no_layer": 0.074}, "r2SCAN": {"vacuum_step_hafnia_less_silica_eV": -1.435, "slab_gap_eV": 1.799, "highest_filled_state_shares": {"O": 0.94, "Si": 0.02, "Hf": 0.0, "Sc": 0.04, "V": 0.0}, "lowest_empty_state_shares": {"O": 0.23, "Si": 0.0, "Hf": 0.03, "Sc": 0.0, "V": 0.73}, "threshold_shift_V": -0.114, "largest_force_left_eV_per_angstrom": 0.085, "dopants": {"Sc": {"effective_coordination_number": 5.67, "oxygen_bond_angstrom": 2.119, "share_of_its_oxygens_on_Si": 0.45, "share_of_its_oxygens_on_Hf": 0.69}, "V": {"effective_coordination_number": 4.38, "oxygen_bond_angstrom": 1.764, "share_of_its_oxygens_on_Si": 0.1, "share_of_its_oxygens_on_Hf": 0.7}}, "Si_O_Si_bridges": 42, "oxygens_on_one_Si": 12, "O_O_bonds": 0}, "structure_from_the_learned_potentials": {"cell_angstrom": [10.5, 10.5, 29.0], "elements": "O O Si O O O O O O O Si O O O Si Si O O Si Si O O Si Si O O Si O Si Si O Si Si Si Si Si O Si Si O Si O Si O O O O O Si O O O O O O Si O O O O O O O Si O O Si O O O O O Hf O O Hf O O O O O Hf Hf Hf O Hf O O O O Hf O O O Hf O O Hf Hf O O O O O O O Hf O O O Hf Hf Hf O O O O O O O O Hf O O O Hf Hf Hf O Hf O Hf O O Hf O O O O Hf Hf Hf O O O O O Sc O V O O Sc O Sc Sc V O Sc O Sc O O O O O", "tags": "0101110100101101000010010111110001110000000001010000111101111101111110002112122122111122222122111122112112122111211221212211211212222112112212211111111111111111111111", "positions_angstrom": [[8.918, 8.432, 8.367], [3.612, 2.25, 15.0], [9.775, 1.052, 7.133], [7.514, 9.902, 10.064], [9.662, 8.799, 10.886], [5.487, 0.548, 11.169], [4.837, 8.443, 7.965], [7.295, 7.848, 14.446], [6.283, 1.078, 8.581], [0.777, 1.049, 6.546], [4.843, 10.333, 12.463], [5.702, 6.305, 5.537], [0.93, 0.394, 10.964], [5.296, 6.383, 9.964], [7.134, 6.383, 6.409], [10.367, 8.083, 12.153], [3.78, 4.45, 5.282], [2.109, 9.531, 5.421], [1.842, 8.138, 6.263], [5.511, 2.351, 7.935], [0.816, 8.578, 15.964], [2.535, 3.349, 7.236], [4.111, 5.93, 5.932], [8.418, 3.42, 10.391], [6.579, 3.515, 7.712], [9.792, 6.613, 12.421], [0.346, 1.571, 9.983], [4.221, 4.512, 12.067], [6.003, 7.621, 13.501], [8.429, 8.586, 9.894], [4.159, 5.885, 7.556], [8.142, 3.76, 7.435], [2.794, 3.078, 8.805], [5.182, 1.842, 14.796], [2.73, 4.125, 11.593], [1.489, 4.972, 13.995], [8.94, 2.442, 6.834], [2.239, 0.499, 6.119], [9.228, 8.556, 6.776], [8.087, 7.658, 6.007], [5.133, 6.892, 8.4], [8.111, 5.044, 6.41], [3.501, 2.99, 5.971], [4.367, 2.756, 9.004], [4.866, 2.257, 6.461], [9.924, 2.739, 10.734], [2.849, 6.98, 5.614], [7.5, 4.661, 11.028], [3.508, 9.333, 8.294], [3.264, 0.193, 7.4], [6.653, 6.576, 7.951], [2.259, 8.384, 7.832], [7.657, 7.275, 10.413], [6.023, 3.079, 14.187], [5.758, 1.754, 16.315], [2.145, 9.818, 11.19], [0.204, 7.961, 6.319], [2.545, 4.236, 9.955], [7.482, 2.114, 10.584], [6.244, 6.354, 12.454], [3.214, 10.353, 12.326], [9.153, 10.346, 15.941], [8.663, 4.085, 8.946], [6.706, 0.777, 10.126], [3.141, 9.587, 9.875], [0.712, 3.547, 14.403], [6.674, 6.093, 10.875], [1.697, 1.99, 9.213], [1.661, 5.134, 12.391], [9.102, 10.183, 6.524], [2.8, 1.732, 5.188], [9.939, 0.973, 8.753], [10.409, 8.094, 23.385], [7.147, 5.098, 17.792], [8.669, 10.479, 20.118], [6.909, 2.846, 23.387], [7.59, 5.21, 14.984], [1.662, 4.14, 23.759], [3.409, 1.371, 21.998], [5.304, 2.705, 19.977], [10.408, 9.346, 21.801], [3.409, 2.845, 23.385], [6.755, 9.061, 19.534], [10.267, 9.204, 19.714], [3.163, 10.214, 18.274], [0.029, 3.414, 16.453], [8.659, 1.701, 23.812], [3.409, 6.622, 22.0], [6.91, 6.621, 21.999], [8.658, 9.39, 23.759], [8.66, 5.509, 22.287], [1.383, 1.995, 16.52], [10.41, 6.624, 21.996], [1.658, 1.699, 23.81], [0.902, 6.726, 16.859], [10.103, 5.08, 17.88], [2.716, 7.042, 17.496], [8.621, 6.591, 18.385], [3.409, 8.095, 23.386], [5.159, 1.699, 23.811], [2.2, 8.148, 19.852], [3.783, 4.782, 18.274], [10.409, 1.372, 21.999], [3.527, 2.283, 18.068], [8.763, 2.551, 16.172], [5.16, 6.949, 23.811], [3.421, 3.845, 16.484], [6.908, 9.345, 21.803], [10.408, 4.096, 21.805], [10.189, 2.54, 18.438], [6.575, 6.519, 16.141], [0.119, 4.119, 19.65], [6.91, 8.094, 23.386], [1.812, 5.319, 20.09], [10.499, 10.466, 18.188], [5.155, 4.14, 23.76], [8.656, 4.141, 23.761], [3.015, 4.826, 14.592], [6.909, 1.372, 22.0], [7.216, 2.546, 18.384], [8.662, 6.949, 23.812], [5.159, 0.259, 22.286], [10.489, 7.554, 18.495], [1.655, 0.032, 20.214], [3.409, 4.095, 21.801], [3.531, 3.547, 19.79], [6.766, 4.108, 19.597], [1.658, 0.259, 22.284], [8.665, 5.026, 20.073], [5.159, 5.509, 22.287], [5.158, 9.389, 23.76], [8.658, 0.26, 22.286], [6.909, 4.094, 21.803], [1.665, 4.685, 16.791], [3.421, 6.568, 19.241], [1.657, 9.39, 23.757], [6.8, 7.619, 17.944], [1.676, 2.725, 19.868], [3.409, 9.344, 21.802], [10.409, 2.845, 23.387], [1.583, 1.244, 18.417], [1.658, 5.51, 22.287], [1.658, 6.949, 23.811], [8.479, 7.977, 19.886], [0.871, 0.318, 14.294], [6.928, 10.404, 18.113], [9.843, 8.712, 13.625], [5.494, 1.327, 18.41], [4.692, 8.15, 19.535], [3.361, 9.441, 19.765], [5.232, 0.538, 13.857], [1.446, 8.484, 11.84], [9.036, 6.651, 14.3], [5.089, 10.49, 20.127], [5.016, 4.865, 13.795], [7.024, 3.507, 16.166], [10.389, 9.674, 15.053], [5.418, 8.823, 12.614], [8.679, 1.009, 17.742], [5.115, 5.351, 20.191], [1.914, 1.93, 13.902], [8.857, 6.928, 16.401], [5.206, 4.762, 16.077], [0.565, 6.066, 14.806], [5.067, 6.897, 14.623], [2.355, 2.644, 12.162]]}, "structure_after_r2SCAN": {"cell_angstrom": [10.5, 10.5, 29.0], "elements": "O O Si O O O O O O O Si O O O Si Si O O Si Si O O Si Si O O Si O Si Si O Si Si Si Si Si O Si Si O Si O Si O O O O O Si O O O O O O Si O O O O O O O Si O O Si O O O O O Hf O O Hf O O O O O Hf Hf Hf O Hf O O O O Hf O O O Hf O O Hf Hf O O O O O O O Hf O O O Hf Hf Hf O O O O O O O O Hf O O O Hf Hf Hf O Hf O Hf O O Hf O O O O Hf Hf Hf O O O O O Sc O V O O Sc O Sc Sc V O Sc O Sc O O O O O", "tags": "0101110100101101000010010111110001110000000001010000111101111101111110002112122122111122222122111122112112122111211221212211211212222112112212211111111111111111111111", "positions_angstrom": [[8.918, 8.432, 8.367], [4.006, 2.584, 14.694], [9.775, 1.052, 7.133], [7.526, 9.914, 10.086], [9.756, 8.888, 10.783], [5.489, 0.628, 11.106], [4.837, 8.443, 7.965], [7.459, 7.986, 14.185], [6.283, 1.078, 8.581], [0.777, 1.049, 6.546], [4.901, 10.417, 12.413], [5.702, 6.305, 5.537], [0.974, 0.456, 10.972], [5.321, 6.411, 9.96], [7.134, 6.383, 6.409], [10.513, 8.203, 12.024], [3.78, 4.45, 5.282], [2.109, 9.531, 5.421], [1.842, 8.138, 6.263], [5.511, 2.351, 7.935], [1.14, 8.872, 15.664], [2.535, 3.349, 7.236], [4.111, 5.93, 5.932], [8.443, 3.437, 10.395], [6.579, 3.515, 7.712], [9.993, 6.718, 12.272], [0.343, 1.594, 9.98], [4.414, 4.492, 11.893], [6.091, 7.731, 13.377], [8.465, 8.621, 9.886], [4.159, 5.885, 7.556], [8.142, 3.76, 7.435], [2.794, 3.078, 8.805], [5.526, 2.006, 14.567], [2.884, 4.241, 11.456], [1.74, 5.24, 13.787], [8.94, 2.442, 6.834], [2.239, 0.499, 6.119], [9.228, 8.556, 6.776], [8.087, 7.658, 6.007], [5.133, 6.892, 8.4], [8.111, 5.044, 6.41], [3.501, 2.99, 5.971], [4.367, 2.756, 9.004], [4.866, 2.257, 6.461], [9.946, 2.769, 10.734], [2.849, 6.98, 5.614], [7.536, 4.688, 11.027], [3.508, 9.333, 8.294], [3.264, 0.193, 7.4], [6.653, 6.576, 7.951], [2.259, 8.384, 7.832], [7.72, 7.298, 10.414], [6.433, 3.174, 13.911], [6.12, 1.923, 16.073], [2.231, 9.934, 11.171], [0.204, 7.961, 6.319], [2.59, 4.323, 9.847], [7.52, 2.126, 10.568], [6.282, 6.418, 12.382], [3.272, 10.495, 12.323], [9.342, 10.482, 15.843], [8.663, 4.085, 8.946], [6.737, 0.801, 10.106], [3.199, 9.66, 9.862], [0.939, 3.84, 14.177], [6.719, 6.113, 10.821], [1.686, 2.021, 9.213], [1.939, 5.389, 12.199], [9.102, 10.183, 6.524], [2.8, 1.732, 5.188], [9.939, 0.973, 8.753], [10.851, 8.516, 23.049], [7.498, 5.388, 17.522], [9.262, 10.988, 19.772], [7.351, 3.268, 23.052], [7.931, 5.388, 14.808], [2.104, 4.561, 23.423], [3.851, 1.793, 21.662], [5.722, 3.066, 19.697], [10.849, 9.767, 21.466], [3.851, 3.266, 23.049], [7.034, 9.319, 19.225], [10.711, 9.55, 19.379], [3.57, 10.552, 17.906], [0.325, 3.777, 16.183], [9.101, 2.122, 23.476], [3.851, 7.044, 21.664], [7.352, 7.043, 21.663], [9.099, 9.811, 23.424], [9.101, 5.93, 21.951], [1.854, 2.436, 16.186], [10.852, 7.045, 21.66], [2.1, 2.12, 23.474], [1.306, 7.057, 16.589], [10.352, 5.409, 17.53], [3.119, 7.423, 17.181], [8.957, 6.953, 18.081], [3.851, 8.517, 23.051], [5.6, 2.12, 23.475], [2.55, 8.558, 19.534], [4.182, 5.153, 17.969], [10.85, 1.794, 21.663], [3.936, 2.61, 17.821], [9.16, 2.764, 15.944], [5.602, 7.37, 23.476], [3.704, 4.096, 16.263], [7.35, 9.766, 21.467], [10.85, 4.518, 21.469], [10.642, 2.886, 18.145], [6.836, 6.706, 15.934], [0.554, 4.534, 19.304], [7.352, 8.516, 23.05], [2.207, 5.75, 19.769], [11.011, 10.78, 17.842], [5.597, 4.561, 23.424], [9.097, 4.563, 23.426], [3.246, 5.086, 14.416], [7.351, 1.794, 21.664], [7.623, 2.846, 18.108], [9.103, 7.37, 23.476], [5.601, 0.68, 21.951], [10.862, 7.84, 18.201], [2.166, 0.483, 19.882], [3.851, 4.517, 21.466], [3.97, 3.926, 19.493], [7.185, 4.442, 19.302], [2.1, 0.681, 21.948], [9.087, 5.435, 19.767], [5.601, 5.931, 21.951], [5.6, 9.811, 23.424], [9.099, 0.682, 21.95], [7.35, 4.516, 21.468], [1.991, 5.002, 16.696], [3.791, 6.951, 18.929], [2.099, 9.811, 23.422], [7.044, 7.861, 17.719], [2.093, 3.151, 19.563], [3.851, 9.765, 21.466], [10.851, 3.267, 23.052], [1.985, 1.656, 18.107], [2.1, 5.931, 21.951], [2.1, 7.37, 23.476], [8.865, 8.446, 19.506], [0.884, 0.656, 14.129], [7.316, 10.697, 17.905], [9.999, 8.877, 13.47], [5.897, 1.651, 18.14], [5.04, 8.515, 19.275], [3.731, 9.867, 19.428], [5.429, 0.611, 13.767], [1.588, 8.56, 11.758], [9.246, 6.827, 14.116], [5.434, 10.863, 19.796], [5.242, 4.895, 13.595], [7.385, 3.671, 15.886], [10.547, 9.898, 14.863], [5.413, 8.883, 12.498], [9.084, 1.28, 17.592], [5.542, 5.728, 19.864], [2.141, 2.142, 13.852], [9.079, 7.3, 16.127], [5.555, 4.844, 15.806], [0.83, 6.319, 14.63], [5.244, 7.03, 14.561], [2.42, 2.81, 12.065]]}, "run_times": ["melt and quench of 2 cells with the learned potential PET-MAD, 64 runs (166 atoms): 2,687 to 6,491 s each on 4 vCPUs (AMD EPYC, Intel Xeon).", "r²SCAN relaxation, 128 runs (166 atoms): 112 to 1,077 s each on 16 vCPUs (AMD EPYC, Intel Xeon).", "HSE06 single point, 4 runs (166 atoms): 555 to 1,062 s each on 16 vCPUs (AMD EPYC, Intel Xeon)."]}